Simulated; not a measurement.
{"formula": "RhPtZn4", "space_group": "C2/m", "property": "orbital make-up of the electronic states", "method": {"name": "r²SCAN, with Löwdin's projections of the states", "program": "our DFT code", "known_error": "In our tests on 61 crystals, our DFT code and VASP agreed within 0.05 eV on a centre and 1 point on a share nine times in ten, but another choice of orbitals often changes a share by 10 to 60% of itself, and typically moves a centre by 0.1 eV, or by 0.3 for an early metal's d and 0.7 for a metal's p."}, "notes": ["Our DFT code projects the states on free atoms' orbitals, made orthogonal by Löwdin's method, and our own script averages over energy, so counts and shares are approximate.", "A shell's centre is the mean energy of the middle 80% of its filled states, over all its element's atoms, and its marks are the means around their 10% and 90% points. Its count includes its share of the bonds, so a formally empty shell has one too.", "In our tests against measurement (in arXiv:1505.05245 and arXiv:2007.11150), r²SCAN put the d states of Zn and Cd 1.6 to 3.2 eV too high.", "Energies are from the Fermi level, and states are counted down to −12 eV, or −17 for Zn 3d. A shell may have gaps between its marks, so its centre is a mean and needn't be a level. Weight in a distant band can pull a mark far out, and the centre too.", "Densities of states are of both spins, and are converged to about 5%, except beside narrow peaks and in dips. Those at the Fermi level are averaged over about 0.1 eV, so beside a steep edge they take in its tail.", "These states are calculated without spin–orbit coupling, which would split Pt 5d."], "caution": "Some of these results are doubtful; see the notes after them.", "values": {"filled_shells": {"Rh 4d": {"electrons_per_atom": 8.8, "centre_eV": -2.31, "lower_mark_eV": -5.1, "upper_mark_eV": -0.9}, "Pt 5d": {"electrons_per_atom": 9.3, "centre_eV": -3.54, "lower_mark_eV": -6.1, "upper_mark_eV": -1.7}, "Zn 3d": {"electrons_per_atom": 10.0, "centre_eV": -7.6, "lower_mark_eV": -8.2, "upper_mark_eV": -6.9}}, "states_at_the_fermi_level_per_eV_per_atom": 0.28, "mean_states_per_eV_per_atom_in_ranges_from_the_fermi_level": {"−1.5 to 0 eV": 0.47, "−0.3 to 0 eV": 0.3, "0 to 0.3 eV": 0.28, "0 to 1.5 eV": 0.31}, "shares_at_the_fermi_level_percent": {"Rh 4d": 24, "Pt 5d": 8, "Zn 3d": 2, "the rest": 66}, "states_at_the_fermi_level_per_eV_per_atom_of_its_element": {"Rh 4d": 0.4, "Pt 5d": 0.14, "Zn 3d": 0.008}}, "structure": {"cell": {"a": 8.506, "b": 3.632, "c": 5.687, "beta": 109.37}, "sites": [["Rh", "2a", 0, 0, 0], ["Pt", "2c", 0, 0, 0.5], ["Zn", "4i", 0.3369, 0, 0.1636], ["Zn", "4i", 0.3365, 0, 0.6734]], "relaxed_in": "r²SCAN", "starting_structure": "a calculated one from the Alexandria database"}, "ground_state": {"method": "r²SCAN", "program": "our DFT code", "energy_above_hull_meV_per_atom": 44, "magnetic_order": "none"}, "notes_on_the_results": {"notes": ["Within 1.5 eV of the Fermi level the density of states, per eV and atom and averaged over about 0.1 eV, is highest (0.81) at −1.25 eV. Within 1.5 eV of the Fermi level it is lowest (0.28) at +0.30 eV.", "The rest of the states lies in shells that aren't named, such as most elements' outer s, or in no orbital, as between the atoms. At the Fermi level it is so large that the named shells are a poor description. Most metals' empty p shells aren't projected on, so their neighbours' counts and shares take in part of that weight."]}, "run_times": {"this_property": ["Our DFT code, r²SCAN single point with density of states (6 atoms, 847 k-points, 4,800-point k-mesh for the density of states): 26 s on 16 vCPUs (AMD EPYC)."]}}